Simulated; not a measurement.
{"formula": "NaI3O8", "space_group": "P-4", "property": "band gap under pressure", "method": {"name": "r²SCAN, from cells of slightly less and more volume with the shape and atoms relaxed, at 0 K", "program": "dft", "known_error": "In our tests of r²SCAN on nine mostly stiff crystals without moments, the gap's dE/d ln V was on average 1.0 eV from the measured one and its dE/dP 7 meV per GPa, though a soft crystal's error per GPa can be many times that."}, "notes": ["The slopes leave out spin–orbit coupling, which can change them.", "The remaining notes are on the crystal's structure and ground state.", "The gap in r²SCAN is typically 20 to 30% too narrow, by our tests."], "values": {"gap_slope_with_pressure_meV_per_GPa": -71.2, "gap_slope_with_log_volume_eV": 1.35, "least_direct_gap_slope_with_log_volume_eV": 1.37, "hydrostatic_bulk_modulus_GPa": 18.9}, "structure": {"cell": {"a": 8.15, "c": 5.766}, "sites": [["Na", "1a", 0, 0, 0], ["Na", "1c", 0.5, 0.5, 0], ["I", "2g", 0, 0.5, 0.1059], ["I", "4h", 0.23, 0.2482, 0.613], ["O", "4h", 0.0133, 0.2257, 0.6583], ["O", "4h", 0.0891, 0.7343, 0.1412], ["O", "4h", 0.1675, 0.4472, 0.3017], ["O", "4h", 0.2682, 0.4272, 0.7873]], "relaxed_in": "r²SCAN", "starting_structure": "a calculated one from the Materials Project"}, "ground_state": {"method": "r²SCAN", "program": "dft", "energy_above_hull_meV_per_atom": 0, "band_gap_eV": 3.74, "band_gap_with_spin_orbit_eV": 3.65, "magnetic_order": "none"}, "notes_on_the_results": {"notes": ["With 2% less and more volume (steps of 0.02 in ln V), and the shape and atoms relaxed, the pressure changes by +0.40 and −0.36 GPa, which is a bulk modulus of 18.9 GPa. Each 1% of volume changes a by 0.33% and c by 0.34%.", "The r²SCAN gap changes by −25 meV when squeezed and by +29 meV when stretched, so dE/d ln V is 1.35 eV and dE/dP is −71.2 meV per GPa.", "The least direct gap changes by −26 meV when squeezed and by +29 meV when stretched, so its dE/d ln V is 1.37 eV and its dE/dP is −72.6 meV per GPa."]}, "run_times": {"this_property": ["r²SCAN relaxation in a fixed cell, 5 runs (24 atoms, 128 k-points): from 24 s (3 steps) to 60 s (8 steps) on 16 vCPUs (AMD EPYC), summing to 3.3 min.", "r²SCAN single point with band energies, 3 runs (24 atoms, 24 k-points, bands at 21 k-points): 9 to 10 s each on 16 vCPUs (AMD EPYC), summing to 29 s.", "Together these used 61 vCPU-minutes."]}}